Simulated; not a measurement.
{"formula": "C24H38N8O8", "space_group": "P-1", "property": "Bader charges", "method": {"name": "r²SCAN+rVV10, with Bader's analysis of the density", "program": "our DFT code", "known_error": "In our tests on over 100 crystals, our DFT code's and VASP's mean charges of an element differed by 0.01 e in the median, and by about 0.3 e at most, in perchlorates, where our DFT code's match a calculation with all the electrons."}, "notes": ["Sites are numbered by element in the order of the structure's list, and are given only where an element's atoms differ by 0.05 e or more.", "A Bader charge is not an oxidation state: in a salt it's usually smaller, and in an alloy it also counts how the atoms share the space.", "Our own script averages the atoms' charges, and gives any maximum of the density on a bond between two like atoms of a non-metal or metalloid to those atoms.", "The remaining notes are on the crystal's structure and ground state.", "In a crystal of molecules, the gap in r²SCAN+rVV10 was typically 35 to 45% narrower than by G₀W₀ in our tests."], "values": {"mean_charges_e": {"C": 0.45, "H": 0.27, "O": -1.28, "N": -1.35}, "charges_of_unlike_sites_e": {"C1": -0.04, "C2": 1.73, "C3": -0.03, "C4": -0.04, "C5": 0.01, "C6": 1.12, "C7": 0.43, "C8": 0.36, "C9": 0.4, "C10": 0.42, "C11": 1.09, "C12": -0.01, "H1": 0.06, "H2": 0.04, "H3": 0.56, "H4": 0.07, "H5": 0.08, "H6": 0.11, "H7": 0.63, "H8": 0.13, "H9": 0.56, "H10": 0.05, "H11": 0.54, "H12": 0.12, "H13": 0.07, "H14": 0.06, "H15": 0.63, "H16": 0.07, "H17": 0.63, "H18": 0.03, "H19": 0.63, "N1": -1.37, "N2": -1.31, "N3": -1.37, "N4": -1.37}, "mean_basin_volumes_Å3": {"C": 9.6, "H": 4.9, "O": 18.4, "N": 14.1}}, "structure": {"cell": {"a": 6.511, "b": 10.275, "c": 11.253, "alpha": 70.76, "beta": 77.26, "gamma": 77.07}, "sites": [["C", "2i", 0.0087, 0.0614, 0.3684], ["C", "2i", 0.016, 0.1323, 0.2278], ["C", "2i", 0.1758, 0.9871, 0.5567], ["C", "2i", 0.1844, 0.0479, 0.4263], ["C", "2i", 0.1719, 0.8247, 0.1557], ["C", "2i", 0.2066, 0.6808, 0.1468], ["C", "2i", 0.2414, 0.6508, 0.5351], ["C", "2i", 0.2594, 0.5966, 0.6615], ["C", "2i", 0.2354, 0.5039, 0.0701], ["C", "2i", 0.2558, 0.4509, 0.1956], ["C", "2i", 0.2604, 0.4276, 0.5813], ["C", "2i", 0.2623, 0.2857, 0.575], ["H", "2i", 0.001, 0.8656, 0.1699], ["H", "2i", 0.0999, 0.2645, 0.5902], ["H", "2i", 0.1792, 0.7209, 0.9547], ["H", "2i", 0.2303, 0.7584, 0.4771], ["H", "2i", 0.2476, 0.8929, 0.0682], ["H", "2i", 0.2664, 0.6451, 0.7317], ["H", "2i", 0.2541, 0.2137, 0.9983], ["H", "2i", 0.2422, 0.4521, 0], ["H", "2i", 0.2417, 0.5559, 0.3388], ["H", "2i", 0.2406, 0.8261, 0.2351], ["H", "2i", 0.2832, 0.3802, 0.7759], ["H", "2i", 0.2786, 0.3443, 0.2547], ["H", "2i", 0.3117, 0.9766, 0.602], ["H", "2i", 0.3271, 0.0857, 0.3676], ["H", "2i", 0.3546, 0.1491, 0.8858], ["H", "2i", 0.3479, 0.2056, 0.6465], ["H", "2i", 0.3267, 0.9501, 0.8195], ["H", "2i", 0.3391, 0.277, 0.481], ["H", "2i", 0.4369, 0.0552, 0.1703], ["O", "2i", 0.1561, 0.8415, 0.8167], ["O", "2i", 0.1906, 0.1648, 0.1627], ["O", "2i", 0.3136, 0.2375, 0.9072], ["O", "2i", 0.4244, 1.0061, 0.826], ["N", "2i", 0.2054, 0.647, 0.0421], ["N", "2i", 0.2425, 0.5449, 0.4859], ["N", "2i", 0.238, 0.5625, 0.2411], ["N", "2i", 0.2713, 0.455, 0.6889]], "relaxed_in": "r²SCAN+rVV10", "starting_structure": "a measured one from the Crystallography Open Database"}, "ground_state": {"method": "r²SCAN+rVV10", "program": "our DFT code", "energy_above_hull_meV_per_atom": 127, "magnetic_order": "none"}, "notes_on_the_results": {"notes": ["The remaining notes are on the crystal's structure and ground state.", "Its volume ends 8% smaller than in the measured structure from which it began. The calculation leaves out thermal and zero-point expansion."]}, "run_times": {"this_property": ["Our DFT code, r²SCAN+rVV10 single point with Bader charges (78 atoms, 72 k-points): 79 s on 16 vCPUs (AMD EPYC)."]}}